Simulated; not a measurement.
{"material": "amorphous Zn₇₂In₂₃W₅ oxide", "family": "amorphous oxide semiconductors", "design": {"base": "Zn", "second": "W", "second_percent": 5, "third": "In", "third_percent": 23, "fourth": null, "fourth_percent": 0}, "nominal_atomic_percent": {"In": 10.38, "O": 54.85, "W": 2.26, "Zn": 32.51}, "method": "One cell of this glass, which learned potentials quenched from the melt and DFT then relaxed. One cell's values scatter about the glass's. Springs kept the hot anions from pairing. So fast a quench leaves more disorder than a real glass has, and the composition may really crystallise or unmix. VASP then calculated the cells in r²SCAN+rVV10 at one k-point, without spin. A cell counts as relaxed if no force is over 0.15 eV/Å. A learned potential proposes how the ions follow a strain or a field, and directions in which it slides are pinned. That can leave one cell's modulus a fifth too high. The moduli are Voigt's averages, an upper bound. Neighbours are counted within 1.32 times the cation's usual distance to its three nearest anions, and their means are over the cations. The mean bond length averages each kind of bond's median. The formation energy is from the elements' crystals and molecules, whose runs had their own cutoff and k-meshes, with no correction. The electrons' responses are plain r²SCAN's. ε∞ is from our DFT code, by perturbation theory on a 3×3×3 mesh, with the cells as VASP had relaxed them. The ions' part of κ is VASP's, with Born charges from a finite field at one k-point. The spectrum is VASP's, of independent electrons on a 3×3×3 mesh, with the empty bands raised by HSE06's shift. Tauc's line is fitted where α is 30,000 to 200,000 per cm, and no gap is given where it ends well below the cells' lowest transitions. The index is at 633 nm, from our DFT code's ε∞, with that spectrum's dispersion.", "check_against_measurements": {"summary": "Against measurements on dense films and bulk glasses of oxides and oxynitrides, this method's mean error, and its root-mean-square error in a change, were: density 1% low and 5% (45 cases); Young's modulus 18% low and 21% (29 cases); index 1% high and 3% (34 cases); dielectric constant κ 3% low and 37% (76 cases); Tauc gap 13% low and 23% (31 cases, and 1 with no value). Over amorphous materials of all sorts, they were 1% high and 2% for 50 bond lengths, and 1% high and 13% for 53 coordination numbers. No formation energy or thermal conductivity was compared. Those cases had ε∞ from VASP's finite field at one k-point, so the index and κ with our DFT code's ε∞ haven't been compared with measurements.", "properties": {"density": {"bar": "met", "least_change_taken_as_resolved": "12%"}, "Young's modulus": {"bar": "missed, with an error in a change of 21% (23% among films), against a bar of 11% and 64% for predicting no change", "least_change_taken_as_resolved": "26%"}, "refractive index": {"bar": "missed, with an error in a change of 4.1% among films, against a bar of 3.5% and 19% for predicting no change", "least_change_taken_as_resolved": "7%"}, "dielectric constant κ": {"bar": "missed, with an error in a change of 37% (45% among films), against a bar of 15% and 90% for predicting no change", "least_change_taken_as_resolved": "57%"}, "mean bond length": {"bar": "missed, with an error in a change of 2.7% among films, against a bar of 2% and 22% for predicting no change", "least_change_taken_as_resolved": "4%"}, "mean coordination number": {"bar": "missed, with an error in a change of 13% (15% among films), against a bar of 10% and 69% for predicting no change", "least_change_taken_as_resolved": "17%"}}}, "atoms_in_the_cell": {"In": 10, "O": 52, "W": 2, "Zn": 31}, "density_g_per_cm3": 5.941, "youngs_modulus_gpa": 90.451, "mean_coordination": 4.535, "mean_bond_length_angstrom": 2.028, "formation_energy_ev_per_atom": -1.642, "static_dielectric_constant": 17.014, "refractive_index": 2.135, "bulk_modulus_gpa": 88.511, "shear_modulus_gpa": 34.012, "electronic_dielectric_constant": 4.268, "hse06_gap_between_levels_at_gamma_ev": 2.297, "failures": [], "structure_from_the_learned_potential": {"cubic_cell_side_angstrom": 10.739, "positions_angstrom": {"In": [[1.125, 7.244, 7.462], [2.581, 9.457, 9.111], [9.107, 3.059, 8.799], [6.889, 0.612, 8.681], [6.689, 3.216, 6.682], [1.052, 1.498, 7.877], [4.349, 0.559, 6.613], [1.096, 9.834, 4.853], [9.477, 1.712, 5.45], [4.221, 10.686, 3.442]], "O": [[4.139, 6.616, 5.016], [4.349, 9.065, 2.164], [10.433, 1.507, 9.484], [1.803, 6.596, 2.343], [4.198, 5.008, 8.422], [4.367, 4.513, 2.765], [2.097, 2.96, 9.081], [5.716, 0.243, 10.461], [9.714, 7.37, 0.672], [5.297, 2.061, 7.828], [5.877, 0.974, 2.244], [7.76, 3.072, 4.829], [3.114, 10.115, 5.223], [0.513, 9.29, 8.707], [6.739, 3.36, 1.624], [5.27, 4.349, 5.706], [8.157, 5.898, 5.439], [4.954, 5.558, 0.167], [0.244, 1.882, 1.556], [9.933, 10.166, 1.194], [10.366, 4.351, 9.896], [1.596, 6.403, 9.477], [1.72, 10.529, 0.224], [4.571, 2.732, 0.064], [6.657, 6.413, 3.071], [2.858, 0.472, 8.035], [9.572, 5.41, 2.614], [2.483, 1.009, 2.683], [10.5, 3.22, 4.315], [8.047, 0.388, 4.371], [3.673, 8.298, 10.454], [0.299, 8.153, 5.732], [8.126, 1.702, 7.317], [7.495, 4.342, 8.28], [8.375, 8.838, 6.444], [5.96, 10.079, 7.261], [5.563, 9.22, 4.58], [2.392, 3.872, 4.419], [8.299, 9.783, 9.255], [10.584, 3.065, 7.08], [1.773, 3.905, 1.299], [10.722, 0.323, 3.612], [9.884, 6.719, 8.059], [0.086, 0.308, 6.376], [6.954, 8.479, 1.246], [7.484, 2.082, 10.187], [1.768, 5.329, 6.793], [9.236, 8.24, 3.356], [6.609, 6.877, 8.14], [3.092, 8.109, 7.5], [4.935, 1.53, 4.766], [1.451, 9.224, 2.653]], "W": [[0.982, 0.245, 1.81], [6.086, 1.966, 0.666]], "Zn": [[3.539, 6.483, 9.644], [3.005, 5.706, 3.65], [3.767, 5.453, 6.59], [1.269, 4.638, 8.606], [8.238, 6.021, 7.421], [8.947, 4.5, 4.15], [0.461, 5.171, 1.776], [7.248, 8.576, 8.069], [8.352, 6.859, 2.15], [0.879, 4.061, 5.68], [9.193, 7.542, 5.166], [5.987, 5.424, 9.189], [10.204, 10.413, 9.94], [6.771, 1.775, 3.814], [8.506, 8.872, 0.255], [1.34, 2.881, 3.073], [7.068, 9.903, 5.533], [4.068, 8.379, 5.793], [3.985, 3.072, 8.84], [3.586, 4.322, 0.968], [2.815, 8.078, 1.573], [10.31, 6.367, 9.909], [5.942, 5.185, 1.811], [0.111, 7.797, 2.304], [5.335, 9.208, 0.415], [9.975, 9.435, 7.264], [5.968, 8.225, 2.968], [9.04, 10.14, 3.041], [4.259, 3.329, 4.321], [0.782, 2.865, 10.648], [6.172, 5.87, 4.874]]}}, "structure_relaxed_by_dft": {"cubic_cell_side_angstrom": 10.693, "positions_angstrom": {"In": [[1.105, 7.243, 7.442], [2.584, 9.423, 9.076], [9.078, 3.051, 8.793], [6.883, 0.605, 8.629], [6.665, 3.223, 6.658], [1.043, 1.488, 7.825], [4.326, 0.562, 6.577], [1.065, 9.781, 4.862], [9.432, 1.73, 5.425], [4.208, 10.642, 3.414]], "O": [[4.119, 6.604, 4.981], [4.325, 9.014, 2.152], [10.396, 1.495, 9.436], [1.789, 6.552, 2.302], [4.165, 4.971, 8.406], [4.347, 4.479, 2.759], [2.09, 2.932, 9.035], [5.722, 0.223, 10.413], [9.693, 7.372, 0.664], [5.292, 2.039, 7.792], [5.873, 0.924, 2.237], [7.713, 3.088, 4.801], [3.083, 10.101, 5.19], [0.524, 9.231, 8.646], [6.759, 3.312, 1.658], [5.23, 4.34, 5.708], [8.113, 5.858, 5.431], [4.961, 5.549, 0.193], [0.218, 1.88, 1.567], [9.858, 10.151, 1.188], [10.333, 4.33, 9.915], [1.587, 6.394, 9.456], [1.681, 10.465, 0.205], [4.592, 2.713, 0.064], [6.645, 6.369, 3.075], [2.846, 0.475, 7.997], [9.564, 5.443, 2.595], [2.501, 1.027, 2.628], [10.442, 3.229, 4.295], [8.026, 0.416, 4.349], [3.667, 8.261, 10.402], [0.304, 8.074, 5.684], [8.1, 1.705, 7.272], [7.47, 4.322, 8.278], [8.308, 8.776, 6.393], [5.922, 10.029, 7.223], [5.533, 9.183, 4.553], [2.374, 3.872, 4.424], [8.29, 9.716, 9.143], [10.53, 3.071, 7.062], [1.789, 3.862, 1.291], [0.005, 0.35, 3.61], [9.828, 6.704, 8.039], [0.046, 0.295, 6.366], [6.938, 8.39, 1.217], [7.502, 2.054, 10.146], [1.751, 5.336, 6.782], [9.188, 8.229, 3.345], [6.512, 6.814, 8.072], [3.087, 8.08, 7.468], [4.918, 1.528, 4.746], [1.442, 9.192, 2.653]], "W": [[0.982, 0.246, 1.823], [6.101, 1.931, 0.668]], "Zn": [[3.538, 6.452, 9.597], [2.983, 5.682, 3.629], [3.741, 5.438, 6.572], [1.286, 4.625, 8.594], [8.195, 5.999, 7.402], [8.887, 4.505, 4.094], [0.44, 5.131, 1.657], [7.121, 8.521, 7.976], [8.299, 6.861, 2.107], [0.843, 4.095, 5.663], [9.153, 7.49, 5.135], [5.97, 5.372, 9.189], [10.216, 10.355, 9.918], [6.738, 1.795, 3.784], [8.469, 8.844, 0.208], [1.324, 2.897, 3.07], [7.043, 9.88, 5.479], [4.039, 8.36, 5.756], [3.981, 3.036, 8.808], [3.591, 4.295, 0.958], [2.795, 8.03, 1.543], [10.265, 6.344, 9.881], [5.943, 5.12, 1.835], [0.113, 7.721, 2.349], [5.32, 9.148, 0.411], [9.844, 9.407, 7.288], [5.927, 8.16, 2.95], [8.994, 10.121, 3.015], [4.236, 3.314, 4.314], [0.813, 2.805, 10.61], [6.131, 5.874, 4.888]]}}, "run_times": ["r²SCAN response to a field in our DFT code, 4 runs (95 to 101 atoms): 27 to 33 s each on one H100."]}